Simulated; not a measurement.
{"formula": "MnF2", "space_group": "P4_2/mnm", "property": "magnetic ordering temperature, exchange couplings and magnons", "method": {"name": "r²SCAN+U (U = 1.7 eV on Mn) fit to collinear orders' energies, with a classical Monte Carlo", "program": "The DFT code and UppASD 6.0.2", "known_error": "On oxides and fluorides with a U it was mostly too low, and came within a quarter of the measured ordering temperature for 7 of 9 in our first test but only 1 of 11 in a second, where it gave 0.1 to 2 times the measured one, and it was far too high for a ferromagnetic iodide."}, "notes": ["The couplings are from the energies of collinear orders, with the relaxed crystal held. 19 runs were made, in cells of up to 24 atoms. The k-meshes have 32 to 175 points.", "The magnons are from linear spin-wave theory without anisotropy.", "The Curie–Weiss temperature is much rougher than an ordering temperature, and can have the wrong sign where couplings compete.", "A coupling's neighbours are the number of such pairs that an atom of its first site has, on average.", "With the same couplings, quantum spins S would have mean-field and Curie–Weiss temperatures (S + 1)/S times as large as these classical ones.", "With a U the couplings and magnons may still be too strong. Classical spins order too low, which can hide that in the temperature.", "The remaining notes are on the crystal's structure and ground state.", "In our tests on five chlorides and bromides, the gap in r²SCAN with a U was up to 1.5 eV too narrow. We have tested no fluoride, whose gap may be several eV too narrow.", "r²SCAN+U can choose the wrong magnetic order, or give one to a crystal that really has none."], "structure": {"cell": {"a": 4.887, "c": 3.319}, "sites": [["Mn", "2a", 0, 0, 0], ["F", "4f", 0.3051, 0.3051, 0]], "relaxed_in": "r²SCAN+U (U = 1.7 eV on Mn)", "starting_structure": "a measured one from the Crystallography Open Database"}, "values": {"neel_temperature_K": 59, "mean_field_temperature_K": 77, "curie_weiss_temperature_K": -65, "model_keeps_the_order": true, "magnon_bandwidth_meV": 9.0, "fastest_magnon_speed_km_per_s": 2.6, "slowest_magnon_speed_km_per_s": 2.0, "mean_spins_with_what_they_induce_μB": {"Mn": 5.0}, "chief_couplings": [{"pair": "Mn–Mn", "distance_Å": 3.32, "neighbours": 2, "spins": "parallel", "J_meV": 1.01}, {"pair": "Mn–Mn", "distance_Å": 3.83, "neighbours": 8, "spins": "opposed", "J_meV": -2.32}, {"pair": "Mn–Mn", "distance_Å": 5.91, "neighbours": 8, "spins": "parallel", "J_meV": -0.04}, {"pair": "Mn–Mn", "distance_Å": 6.06, "neighbours": 8, "spins": "opposed", "J_meV": 0.03}, {"pair": "Mn–Mn", "distance_Å": 6.64, "neighbours": 2, "spins": "parallel", "J_meV": -0.04}, {"pair": "Mn–Mn", "distance_Å": 6.91, "neighbours": 2, "spins": "parallel", "J_meV": -0.08}]}, "measured": ["The measured magnetic order is antiferromagnetic, at 4.3 K, by neutron diffraction, on a single crystal (Ohhara et al., Journal of Applied Crystallography, 2016).", "The measured Néel temperature is 67 K (quoted by Morano et al., arXiv:2412.03545, 2024).", "The measured Weiss temperature is −97 K, fitted from 200 to 300 K, from the magnetic susceptibility (quoted by Johnston, arXiv:1505.00498, 2015).", "A real order can be non-collinear, or repeat over a longer distance than any of the few arrangements that are calculated.", "A measured Weiss temperature is the intercept of a fit, and depends on the range that is fitted and on the crystal field as well as on the exchange.", "Measured: Curie-Weiss temperature -80 K.", "Measured: Curie-Weiss temperature -80 K (approximate, magnetic susceptibility).", "Measured: Néel temperature 68 K (rutile).", "Measured: Néel temperature 67.34 K (rutile)."], "ground_state": {"method": "r²SCAN+U", "program": "dft", "energy_above_hull_meV_per_atom": 0, "magnetic_order": "antiferromagnetic"}, "notes_on_the_results": {"notes": ["They are fitted to E = −Σ J e·e over pairs of unit vectors, so a positive J favours parallel spins. There are 7 couplings, out to 6.9 Å, which take in those of longer bonds. Of the couplings, 1 is too small to tell from none, and taken as none. The fit misses the energies by 0.02 meV per spin, where those energies span 18 meV per spin.", "All of one atom's couplings add up to: Mn +19.8 meV. In such a sum each counts as positive where it favours this order. In the model, parallel spins lie 18 meV per spin above this order, with the structure held.", "In the model this order is stable against every small turn, so no spiral, canting or other order lies lower."]}, "run_times": {"this_property": ["r²SCAN+U single point, 19 runs (spin-polarised): from 26 s (6 atoms, 175 k-points) to 1.9 min (24 atoms, 32 k-points) on 4 vCPUs (Intel Xeon), summing to 19 min.", "UppASD, classical Heisenberg Monte Carlo temperature scan with the model's ground state and spin waves (2 spins and 30 couplings per cell, supercells of some thousands of spins): 28 s on 16 vCPUs (AMD EPYC).", "Together these used 85 vCPU-minutes."]}}